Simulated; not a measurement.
{"formula": "BaBAsS4", "space_group": "Pnma", "property": "spin–orbit splittings at the band edges", "method": {"name": "r²SCAN with spin–orbit coupling", "program": "dft", "known_error": "In our tests on 11 semiconductors with no atom heavier than tellurium, r²SCAN's split-off energies were typically 5% under the measured ones (in Carrier and Wei, arXiv:cond-mat/0403409), while its gaps are usually too narrow, and its spin splittings have had only one test against measurement (Sakano et al., arXiv:1205.3005)."}, "notes": ["The bands, and so the gap, were made self-consistent with spin–orbit coupling, with no atom moved.", "The crystal has an inversion, which with time reversal keeps every level twofold, so no band's spins are split.", "Coordinates of k are in the reciprocal axes of the conventional cell.", "The remaining notes are on the crystal's structure and ground state.", "The gap in r²SCAN+rVV10 is typically 20 to 30% too narrow, by our tests."], "structure": {"cell": {"a": 9.589, "b": 6.13, "c": 11.722}, "sites": [["Ba", "4c", 0.0233, 0.25, 0.1697], ["B", "4c", 0.3095, 0.25, 0.955], ["As", "4c", 0.1967, 0.25, 0.524], ["S", "4c", 0.3416, 0.25, 0.1034], ["S", "4c", 0.4139, 0.25, 0.5872], ["S", "8d", 0.214, 0.5002, 0.3731]], "relaxed_in": "r²SCAN+rVV10", "starting_structure": "a guess, made by putting other elements into another crystal's structure, and relaxing or resizing it with learned potentials"}, "values": {"r²SCAN_gap_without_the_coupling_eV": 2.7, "r²SCAN_gap_with_the_coupling_eV": 2.69, "valence_top_at": "Γ", "conduction_bottom_at": "zone-boundary point k = (0.5, 0, 0)", "valence_spin_splitting_meV": 0, "valence_spin_splitting_coefficient_α_eV_Å": 0, "conduction_spin_splitting_meV": 0, "conduction_spin_splitting_coefficient_α_eV_Å": 0}, "ground_state": {"method": "r²SCAN+rVV10", "program": "dft", "energy_above_hull_meV_per_atom": 0, "magnetic_order": "none"}, "notes_on_the_results": {"notes": ["Without the coupling, neither edge is a threefold level that lies clear of the other bands, so no split-off energy is given."]}, "run_times": {"this_property": ["r²SCAN single point (28 atoms, 16 k-points): 21 s on 4 vCPUs (AMD EPYC).", "r²SCAN single point (28 atoms, 60 k-points): 15 s on 16 vCPUs (AMD EPYC).", "r²SCAN single point with band energies, 2 runs (28 atoms, 16 k-points): 18 s (bands at 36 k-points) and 28 s (bands at 55 k-points) on 16 vCPUs (AMD EPYC).", "r²SCAN+SOC single point with band energies (28 atoms, 16 k-points, with a search for the band edges over many further k-points): 34 s on 16 vCPUs (AMD EPYC).", "Together these used 27 vCPU-minutes."]}}